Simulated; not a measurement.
{"formula": "NaSi3BO8", "space_group": "P-1", "property": "the elastic constants, and the bulk, shear and Young's moduli", "method": {"name": "small strains, starting from the crystal as relaxed in LAK", "program": "VASP 6.6.1", "run_in": "LAK", "as_run": ["VASP strained the relaxed crystal, in LAK."], "by_quantity": ["bulk modulus: LAK, Hill's mean"], "in_general": "The cell is strained slightly along each independent direction, its atoms are relaxed, and the elastic constants are read from the stresses, in the ground state's own method and magnetic order. The moduli are Hill's means for a dense polycrystal at 0 K. They say how a perfect crystal gives at first, and nothing of when it yields or breaks. Our DFT code, VASP or ABINIT gives the forces and stresses, and our own scripts fit the constants to them. Outside our DFT code they also relax the atoms, and they correct VASP's stress for its cutoff."}, "notes": ["VASP strained the relaxed crystal, in LAK."], "structure": {"cell": {"a": 6.809, "b": 7.181, "c": 7.423, "alpha": 115.65, "beta": 100.59, "gamma": 107.04}, "sites": [["Na", "2i", 0.1311, 0.2623, 0.2471], ["Si", "2i", 0.21, 0.8166, 0.1955], ["Si", "2i", 0.3184, 0.8007, 0.5987], ["Si", "2i", 0.3538, 0.5458, 0.8166], ["B", "2i", 0.2212, 0.1719, 0.8522], ["O", "2i", 0.0026, 0.1417, 0.8729], ["O", "2i", 0.2027, 0.7072, 0.3467], ["O", "2i", 0.2107, 0.9397, 0.7486], ["O", "2i", 0.2345, 0.6506, 0.9795], ["O", "2i", 0.2721, 0.2783, 0.7292], ["O", "2i", 0.2742, 0.5677, 0.6062], ["O", "2i", 0.3827, 0.3107, 0.0755], ["O", "2i", 0.4187, 0.0632, 0.3268]], "relaxed_in": "LAK", "starting_structure": "a measured one from the Crystallography Open Database"}, "values": {"bulk_modulus_in_GPa": 83, "shear_modulus_in_GPa": 54, "Young's_modulus_in_GPa": 132}, "notes_on_the_results": {"notes": ["Elastic constants in GPa (atoms relaxed under strains of about 1%, x along a and y in the plane of a and b): C₁₁ = 240, C₁₂ = 17.6, C₁₃ = 53.8, C₂₂ = 186, C₂₃ = 52.7, C₃₃ = 131, C₄₄ = 61.9, C₅₅ = 42.8, C₆₆ = 43.1, C₁₄ = 1.6, C₁₅ = 14.9, C₁₆ = 8.9, C₂₄ = −35.0, C₂₅ = 7.0, C₂₆ = −13.0, C₃₄ = −23.3, C₃₅ = 7.7, C₃₆ = 5.4, C₄₅ = 0.1, C₄₆ = 7.9, C₅₆ = −3.2.", "A polycrystal, by Hill's mean: bulk modulus 83.4 GPa, shear modulus 53.6 GPa, Young's modulus 132 GPa, Poisson's ratio 0.24."]}, "run_times": {"this_calculation": ["The learned potential PET-OMat, finite-difference Hessian to precondition DFT's relaxation, 13 runs (26 atoms): 14 to 17 s each on 4 vCPUs (AMD EPYC), summing to 3.4 min.", "VASP, LAK relaxation in a fixed cell for the elastic constants, 13 runs (26 atoms, 64 k-points): from 16 min (5 steps) to 45 min (13 steps) on 16 vCPUs, summing to 6.9 h.", "Together these used 110 vCPU-hours."]}}